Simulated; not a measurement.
{"step": "H in the O vacancy → the vacancy + H on a nearby anion, in a cell of charge +1", "site": "a vacancy of O", "place": "1.5 Å into the amorphous InGaZnO₄ from interface 1, amorphous InGaZnO₄ under amorphous Al₂O₃", "stack": "amorphous Al₂O₃ on amorphous InGaZnO₄", "series": ["the reactions of one O vacancy (at O117, a vacancy of O) in a stack of amorphous Al₂O₃ on amorphous InGaZnO₄, by the reagent", "the step H in the O vacancy → the vacancy + H on a nearby anion, in a cell of charge +1, at the O vacancy of amorphous InGaZnO₄ in a stack of amorphous Al₂O₃ on amorphous InGaZnO₄, by its depth at interface 1, amorphous InGaZnO₄ under amorphous Al₂O₃", "H in the O vacancy → the vacancy + H on a nearby anion, in a cell of charge +1, at the vacancy that O117 leaves in a stack of amorphous Al₂O₃ on amorphous InGa₃Zn₂O₈, and in stacks made from the same glass, by the channel's share of In among In and Ga"], "model": "The clean cell has 270 atoms and is 11.0 × 11.0 Å in the plane. It repeats 14 Å of amorphous InGaZnO₄ and 11 Å of amorphous Al₂O₃, with no vacuum. The periodic stack has 14 Å of amorphous InGaZnO₄ and 11 Å of amorphous Al₂O₃, with two abrupt interfaces and no hydrogen. Both glasses were melted and quenched together, with walls to keep their cations from mixing, on the learned potential NEP89, and then annealed on the learned potential PET-MAD, while a restraint kept the layers from polarising along the normal. This one was chosen from 8 that r²SCAN relaxed, by their energies, gaps, built-in fields and odd coordinations. r²SCAN aged it by keeping whichever of 630 local disturbances lowered it, and relaxed its atoms and its period at a fixed area. The disorder of so small a cell leaves a built-in field of about 0.4 V/nm in the amorphous InGaZnO₄, in r²SCAN. It is one model of many possible local structures.", "method": "Plane-wave PAW DFT in our DFT code, with waves that fade out about a cutoff of 510 eV and end at 561, the one k-point (¼, ¼, ¼) and 0.01 eV of Gaussian smearing. A model of springs sketched routes for this step, with its possible partners and the sides from which they meet. A learned potential followed those, and proposed 4 routes. The meta-GGA r²SCAN took a single point at each one's top, and relaxed the ends of each, with all atoms free in a fixed lattice. It ran a climbing-image nudged elastic band of five inner images on 1 of them. The screened hybrid HSE06 then relaxed that route's ends and band again. The values in the double range-separated hybrid HISS are single points on HSE06's structures. A charge's periodic images are removed by this study's own solution of Komsa and Pasquarello's model for layered dielectrics. A band edge is the bulk's in the same functional, lined up by the potential in its layer. Every functional's start, top and end were solved with a search for lower electronic states. This is one step at one site of one model, and another mechanism can be lower. The energies have no vibrations, tunnelling or temperature.", "known_errors": "Against 10 measured activation energies of H₂'s reaction with dangling bonds and of the H's loss, with zero-point terms, HSE06 was 0.35 eV off on average (16% of their size). That missed our marks, but beat predicting no change between like cases. The others' mean misses were: HISS 0.36 eV (17%), r²SCAN 0.39 eV (18%). At the Si and Ge of a channel, its barriers counted from H₂ in the gas were on average 0.33 eV too low (21%), and its energies to free an H atom 0.48 eV too high (18%). Some of the measured barriers count from H₂ dissolved in the oxide, which could move that first error by 0.1 eV (6%) either way. Those are all in Si, SiGe, SiC or SiO₂, and no other material's, passivant's or step's energy was checked. In 162 cases drawn at random, a wider search from another seed found a top over 0.1 eV lower in r²SCAN for 11, by up to 1.05 eV (65% of its barrier). In 124 cases, VASP's r²SCAN barrier on the same structures differed by 0.01 eV on average (0.9%).", "notes": ["The two paths differ in whether In31–O106 changes, so some of the functionals' spread may come from that."], "conventions": "The reaction energy is the end's less the start's. Each is this route's own local minimum, with the reactants or the products side by side, and their lowest form can lie well under it. Atoms keep their numbers in the clean stack, but for added ones and the site's own H, which follow those, and z runs across the layers. Each near atom is given in one periodic image, so a bond may cross the cell's edge. An IAO charge is an atom's charge in our DFT code's intrinsic atomic orbitals. This thin cell's gap is wider than the bulk's, so it can hold a carrier on atoms that it would leave in a thick layer.", "bonds_in_HSE06": {"broken": ["Ga8–H271", "In40–O130"], "formed": ["Ga8–In25", "In31–O106", "O130–H271"]}, "barrier_eV": {"HSE06": 1.38, "HISS": 1.56, "r²SCAN": 1.41}, "reverse_barrier_eV": {"HSE06": 1.18, "HISS": 1.23, "r²SCAN": 1.03}, "reaction_energy_eV": {"HSE06": 0.2, "HISS": 0.33, "r²SCAN": 0.38}, "agreement_of_the_functionals": {"spread_of_the_barrier": "0.18 eV, or 13% of HSE06's barrier", "all_give_the_reaction_energy_one_sign": true}, "paths": {"HSE06": {"distance_along_it_angstrom": [0.0, 1.18, 2.29, 2.97, 3.8, 4.6, 5.38], "uncorrected_energy_eV": [0.0, 0.09, 1.38, 0.87, 0.67, 0.31, 0.2], "lengths_angstrom": {"Ga8–In25": [3.34, 3.21, 3.06, 2.89, 2.79, 2.71, 2.73], "Ga8–H271": [1.61, 1.7, 1.82, 1.96, 2.03, 2.33, 2.81], "In31–O106": [2.64, 2.57, 2.46, 2.39, 2.34, 2.32, 2.28], "In31–H271": [2.81, 2.9, 2.46, 2.29, 2.37, 2.56, 2.52], "In40–O130": [2.3, 2.78, 3.22, 3.13, 2.87, 2.77, 3.1], "O130–H271": [2.75, 2.47, 1.34, 0.99, 0.96, 0.97, 0.99]}}, "r²SCAN": {"distance_along_it_angstrom": [0.0, 0.73, 1.54, 2.38, 3.12, 3.95, 4.69], "uncorrected_energy_eV": [0.0, 0.03, 0.26, 1.41, 0.93, 0.63, 0.38], "lengths_angstrom": {"Ga8–In25": [3.28, 3.26, 3.16, 3.05, 2.88, 2.76, 2.72], "Ga8–H271": [1.6, 1.62, 1.68, 1.78, 1.93, 2.09, 2.32], "In31–H271": [2.78, 2.77, 2.78, 2.43, 2.29, 2.42, 2.56], "In40–O130": [2.33, 2.32, 2.74, 3.14, 3.02, 2.81, 2.64], "O130–H271": [2.74, 2.69, 2.31, 1.36, 0.99, 0.97, 0.97]}}}, "hydrogen's_vibrations_in_r²SCAN": {"moving_atoms_with_all_others_held": ["H271"], "harmonic_modes_per_cm": {"start": [618, 755, 1739], "top": ["1259i", 875, 1440], "end": [761, 998, 3448]}, "zero_point_energy_to_add_eV": {"barrier": {"H": -0.049, "D": -0.035}, "reverse_barrier": {"H": -0.179, "D": -0.127}, "reaction_energy": {"H": 0.13, "D": 0.092}}}, "rates": {"about": "Estimates as (kT/h) exp(−barrier/kT), with any zero-point term above, and with no entropy or tunnelling. They are for atoms that already lie as at that end, so the supply of a reactant isn't in them. A barrier under 0.15 eV has none, nor has a path with no top between its ends, or an end that is held or that lies over a dip. The isotope ratio is from the harmonic partition functions of the modes above. An error of 0.1 eV is a factor of 18 at 125 °C, and of 6 at 400 °C.", "forward at 125 °C": {"log10_per_second": {"HSE06": -3.9, "HISS": -6.2, "r²SCAN": -4.3}, "spread_in_decades": 2.3, "rate_over_that_with_D_for_every_moving_H": 1.7}, "forward at 400 °C": {"log10_per_second": {"HSE06": 3.2, "HISS": 1.8, "r²SCAN": 3.0}, "spread_in_decades": 1.4, "rate_over_that_with_D_for_every_moving_H": 1.5}, "reverse at 125 °C": {"log10_per_second": {"HSE06": 0.2, "HISS": -0.4, "r²SCAN": 2.1}, "spread_in_decades": 2.5, "rate_over_that_with_D_for_every_moving_H": 4.9}, "reverse at 400 °C": {"log10_per_second": {"HSE06": 5.7, "HISS": 5.3, "r²SCAN": 6.8}, "spread_in_decades": 1.5, "rate_over_that_with_D_for_every_moving_H": 2.7}}, "electrons_in_HSE06": {"gap of amorphous InGaZnO₄, eV": 2.62, "start": {"iao_charges": {"H271": -0.2, "Ga8": 0.93, "In25": 1.33, "In31": 1.24, "O130": -0.86}, "localised orbitals over the valence edge of amorphous InGaZnO₄": [{"eV": 4.66, "spin": "both", "filling": 0.0, "largest_shares": {"In25": 0.21, "O106": 0.05, "O225": 0.05, "O229": 0.05}}]}, "top": {"iao_charges": {"H271": 0.11, "Ga8": 0.96, "In25": 1.02, "In31": 1.24, "O130": -0.82}, "localised orbitals over the valence edge of amorphous InGaZnO₄": [{"eV": 1.58, "spin": "both", "filling": 1.0, "largest_shares": {"H271": 0.23, "O130": 0.22, "In25": 0.12, "Ga8": 0.07}}]}, "end": {"iao_charges": {"H271": 0.36, "Ga8": 0.77, "In25": 0.94, "In31": 1.25, "O130": -0.76}, "localised orbitals over the valence edge of amorphous InGaZnO₄": [{"eV": 1.69, "spin": "both", "filling": 1.0, "largest_shares": {"Ga8": 0.23, "In25": 0.23, "O204": 0.08, "O225": 0.08}}]}}, "ends_in_HSE06": {"start": [{"atom": "H271", "bonds_angstrom": {"Ga8": 1.609}}, {"atom": "Ga8", "bonds_angstrom": {"H271": 1.609, "O204": 1.81, "O253": 1.836, "O83": 1.838}, "bond_angles_degrees": [99.3, 101.7, 107.0, 108.5, 116.8, 120.7]}, {"atom": "In25", "bonds_angstrom": {"O106": 2.111, "O122": 2.125, "O229": 2.133, "O225": 2.14}, "bond_angles_degrees": [80.2, 95.3, 96.9, 113.4, 114.7, 131.7]}, {"atom": "In31", "bonds_angstrom": {"O130": 1.991, "O112": 2.045, "O70": 2.056, "O206": 2.158}, "bond_angles_degrees": [85.5, 95.6, 98.3, 100.3, 123.2, 139.8]}, {"atom": "O130", "bonds_angstrom": {"Al149": 1.831, "In31": 1.991, "In40": 2.299}, "bond_angles_degrees": [94.6, 118.2, 123.5]}], "end": [{"atom": "H271", "bonds_angstrom": {"O130": 0.99}}, {"atom": "Ga8", "bonds_angstrom": {"O204": 1.818, "O83": 1.848, "O253": 1.913, "In25": 2.727}, "bond_angles_degrees": [86.5, 95.9, 97.2, 100.0, 106.4, 163.1]}, {"atom": "In25", "bonds_angstrom": {"O225": 2.188, "O122": 2.213, "O106": 2.302, "O229": 2.399, "Ga8": 2.727}}, {"atom": "In31", "bonds_angstrom": {"O112": 2.021, "O70": 2.034, "O130": 2.043, "O206": 2.211, "O106": 2.282}}, {"atom": "O130", "bonds_angstrom": {"H271": 0.99, "Al149": 1.944, "In31": 2.043}, "bond_angles_degrees": [107.4, 120.3, 124.3]}]}, "near_atoms_in_HSE06_angstrom": {"start": {"H271": [0.16, -1.0, -0.61], "O130": [0.58, 1.71, -0.78], "Ga8": [1.63, -0.62, -0.08], "In25": [-1.06, -0.66, 1.91], "Al149": [0.69, 2.13, 1.0], "O204": [1.46, 0.54, 1.29], "In31": [-1.2, 1.27, -1.55], "O106": [-2.4, 0.31, 0.6], "O134": [-0.93, 1.96, 1.81], "O253": [2.93, -0.4, -1.35], "O83": [2.26, -2.08, 0.85], "O225": [-0.8, -2.74, 1.47], "O70": [-2.16, -0.28, -2.49], "Al179": [-2.56, 2.27, 0.97], "O218": [0.66, -0.66, -3.53], "O112": [-2.19, 2.83, -0.67], "O105": [1.11, 3.77, 0.5], "O102": [-0.59, -3.38, -1.77], "In39": [-0.92, -1.88, -3.19], "Ga7": [-0.54, -3.84, 0.01], "Ga18": [3.54, 1.24, -1.87], "O78": [2.29, 2.1, -3.03], "O206": [-0.9, 2.07, -3.53], "O246": [3.47, 2.44, -0.51], "In40": [1.84, 3.51, -1.47], "In30": [0.93, 1.24, -4.32]}, "top, those over 0.1 Å from the start": {"H271": [0.0, 0.0, 0.0], "O130": [0.3, 1.18, -0.57], "Ga8": [1.71, -0.61, 0.16], "In25": [-0.94, -0.78, 1.69], "O204": [1.89, 0.77, 1.27], "In31": [-1.45, 1.25, -1.54], "O106": [-2.5, 0.4, 0.51], "O253": [2.82, -0.42, -1.3], "O83": [2.2, -2.17, 0.9], "O225": [-0.81, -2.94, 1.44], "O70": [-2.27, -0.33, -2.54], "O105": [1.03, 3.65, 0.35], "Ga7": [-0.53, -3.96, -0.03], "Ga18": [3.46, 1.22, -1.81], "O78": [2.14, 2.1, -2.86], "O206": [-1.0, 2.05, -3.49], "In40": [2.03, 3.73, -1.5], "In30": [0.85, 1.24, -4.25]}, "end, those over 0.1 Å from the start": {"H271": [0.95, 1.59, -1.45], "O130": [0.35, 1.39, -0.69], "Ga8": [1.4, -0.66, 0.17], "In25": [-0.91, -0.83, 1.61], "O204": [1.83, 0.74, 1.24], "In31": [-1.53, 1.15, -1.46], "O106": [-2.49, 0.4, 0.47], "O253": [2.65, -0.4, -1.25], "O225": [-0.86, -3.01, 1.46], "O70": [-2.3, -0.42, -2.5], "O105": [1.06, 3.7, 0.39], "Ga7": [-0.53, -3.98, -0.03], "Ga18": [3.42, 1.2, -1.7], "O78": [1.96, 2.06, -2.66], "O206": [-1.05, 1.99, -3.45], "O246": [3.49, 2.54, -0.48], "In40": [2.09, 3.85, -1.41], "In30": [0.81, 1.23, -4.23]}}, "run_times": ["r²SCAN relaxation in our DFT code (270 atoms): 71 s on 16 vCPUs (AMD EPYC).", "r²SCAN single point with a search for lower states in our DFT code, 4 runs (270 atoms): 124 to 144 s each on 16 vCPUs (AMD EPYC).", "sketches of the reaction's routes from a model of springs: 6 s on 2 vCPUs (AMD EPYC).", "searches for saddles and their ends with a learned potential, and not DFT (270 atoms): 48 s on one shared H100.", "r²SCAN single point in our DFT code, 4 runs (270 atoms): 34 to 56 s each on 16 vCPUs (AMD EPYC).", "r²SCAN relaxation of a reaction's end in our DFT code, 8 runs (270 atoms): 75 to 146 s each on 16 vCPUs (AMD EPYC, Intel Xeon).", "r²SCAN elastic band in our DFT code (270 atoms): 616 s on 16 vCPUs (AMD EPYC).", "HSE06 relaxation in our DFT code (270 atoms): 19 s on one H200.", "HSE06 single point with a search for lower states in our DFT code, 3 runs (270 atoms): 35 to 44 s each on one H200.", "HSE06 relaxation of a reaction's end in our DFT code (270 atoms): 16 s on one H100.", "HSE06 relaxation of a reaction's end in our DFT code (270 atoms): 23 s on one H200.", "HSE06 elastic band in our DFT code (270 atoms): 105 s on one H200.", "HSE06 single point with a search for lower states in our DFT code (270 atoms): 38 s on one H100.", "HISS single point with a search for lower states in our DFT code, 3 runs (270 atoms): 52 to 55 s each on one H200.", "HISS single point with a search for lower states in our DFT code (270 atoms): 63 s on one H100.", "r²SCAN displacements of hydrogen in our DFT code, 3 runs (270 atoms): 128 to 189 s each on 16 vCPUs (AMD EPYC)."]}